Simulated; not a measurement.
{"defect": "interstitial N", "place": "2.1 Å from the electrode's outer plane at interface 1", "stack": "amorphous HfO₂ between TaN(001) electrodes", "series": ["Interstitial N, in a stack of amorphous HfO₂ between TaN(001) electrodes, by its depth", "Interstitials at interface 1, in a stack of amorphous HfO₂ between TaN(001) electrodes, by the element", "Interstitial N at the interface, for amorphous HfO₂ between electrodes, by the electrode"], "model": "The clean cell has 301 atoms and an area of 126 Å², with sides of 11.2 and 11.2 Å. It repeats the electrode and the oxide with no vacuum, so it's a shorted capacitor with two interfaces, whose outer planes of metal are 18.6 Å apart. The electrode is 5 atomic planes of stoichiometric rock-salt TaN(001). It has r²SCAN's lattice. The oxide has its exact formula, with no further oxygen for the electrode. So thin a glass lies partly in layers along the electrodes. The learned potential PET-MAD melted the oxide and cooled it over 19 ps to its bulk's density, with springs that kept the electrode whole and the layers from mixing. r²SCAN took the lowest of 3 such stacks, moved oxygen between its faces and its middle to let out a frozen charge, tried 28 local disturbances on it (none of the last round lowered it by over 0.06 eV), and relaxed its atoms and period. It is one model, and a real interface has many structures. A barrier comes from a straight line through the oxide's inner potentials, extended towards the metal, though in a glass they can bend. ", "method": "Plane-wave PAW DFT, with waves that fade out about a cutoff of 510 eV and end at 561, a shifted 2×2×1 k-mesh and 0.2 eV of Gaussian smearing, extrapolated to none. The meta-GGA r²SCAN relaxed all the atoms. The screened hybrid HSE06, the meta-GGA LAK and the GGA PBEsol are single points on its structures. Each functional's last run had a search for lower electronic states, and a free spin unless a note says otherwise. A hybrid gives the oxide the widest gap of these, and is the least suited to the metal. The learned potential PET-MAD tried it in 14 voids of this region, and relaxed 26 more starts around the best. r²SCAN relaxed 3 of the resulting forms. Before r²SCAN's lowest form was chosen, another learned potential relaxed 64 distortions of the best so far, which gave no new form to try. The lattice is the clean stack's. Every formation energy includes r²SCAN's step to a 4×4×1 mesh, which is −0.01 eV. The oxide's band edges are its bulk's in the same functional, lined up by the potential at its inner atoms. A glass's lie in the tails of its bands. The cell is neutral, so any charge on the defect comes from the electrodes, whose Fermi level sets it. Every value is for this cell's 8.0 × 10¹³ defects per cm², with no correction to a lone defect. Inside the oxide that density favours smaller charges, lowers a positive defect's levels and raises a negative one's. No value has vibrations or temperature.", "known_errors": "Against 10 measured barriers for electrons, in stacks with stoichiometric interfaces, HSE06 was 1.34 eV off on average (42% of their size), mostly too low. That failed our check, as it did no better between like cases than predicting no change. Against 8 measured barriers for electrons, in stacks with oxidised interfaces, HSE06 was 0.80 eV off on average (25% of their size), mostly too low. That failed our check, as it did no better between like cases than predicting no change. A defect's shift of the barrier had the measured sign in 9 of 9 cases in HSE06, as a median over sites, though 7 of those medians were under 0.1 eV. No formation energy or size of a shift was checked. Where this model's barriers differ from a real gate's, a defect inside the oxide can take another charge there, and its energy differs by about its charge times that. In r²SCAN, doubling the cell's area (at one k-point) lowered the formation energies of charged defects inside the oxide by 0.07 to 0.21 eV in HfO₂ (four cases, averaging 3.5% of their mean size) and by 0.4 to 0.5 eV in SiO₂ (three, 23%). It moved two in amorphous Al₂O₃ by −0.1 and +0.7 eV, the second of which had rebuilt the small cell's glass, and two at an interface by up to 0.06 eV. A harder search, from other random starts, agreed within 0.02 eV in 22 of 23 sampled cases, and lowered one O vacancy in a glass by 1.4 eV (23%). Both used only PET-MAD. Further starts from another learned potential lowered 5 of 50 cases by over 0.1 eV, by a median of 0.4 eV (19%) and up to 4.8, and the method says whether this case had those. No search annealed, so a lower form can still be missed, above all in a glass.", "notes": ["In PBEsol the oxide's inner atoms hold a little charge at the Fermi level, in the tails of the electrode's states or in states of their own.", "In LAK the program warned that some Bader basins are unstable, as they can be in a metal, so those atoms' charges are less sure."], "conventions": "A formation energy exchanges atoms with N₂ molecules. Edges and peaks count from the Fermi level, and the near atoms' places from the defect, with z rising through the oxide from interface 1 to 2. The barrier runs from the Fermi level to the oxide's conduction edge. The bands' shift fades towards a far electrode because the two are shorted. The barrier's shift follows that of the bands back to the nearer interface, and a positive one raises the electrode's effective work function. A peak is one in the density of Kohn–Sham states on the oxide's atoms near the defect, between −5 and +2.8 eV, and isn't a charge transition level. An orbital of both spins that lay wholly on those atoms would count as two states.", "formation_energy_eV": {"HSE06": -2.75, "LAK": -2.85, "r²SCAN": -2.98, "PBEsol": -2.84}, "shift_of_that_barrier_eV": {"HSE06": 0.18, "LAK": 0.13, "r²SCAN": 0.13, "PBEsol": 0.1}, "agreement_of_the_functionals": {"formation_energy": "the same sign in all, with a spread of 0.23 eV, or 8% of its mean size", "shift_of_the_barrier": "the same sign in all, with a spread of 0.08 eV, or 59% of its mean size"}, "relaxed_structure": {"r²SCAN": {"bonds_angstrom": {"N302": {"Ta110": 2.1, "Hf269": 2.12, "Hf265": 2.36, "Hf165": 2.43, "Hf232": 2.57}}, "broken_bonds_angstrom": {"Hf165–O202": 2.84}, "largest_move_of_a_host_atom_angstrom": {"within 5 Å": 0.35, "beyond": 0.19}, "near_atoms_angstrom": {"N302": [0.0, 0.0, 0.0], "Ta110": [-0.14, -0.12, -2.09], "Hf269": [-0.45, 2.07, 0.19], "Hf265": [2.27, 0.45, 0.42], "Hf165": [0.32, -2.38, 0.4], "O132": [-0.72, -1.46, 1.96], "Hf232": [-2.32, -0.88, 0.64], "N108": [-2.21, -0.52, -1.49], "O233": [0.51, 1.48, 2.29], "N105": [2.02, 0.4, -1.89], "O181": [2.38, -1.7, -0.1], "N120": [-0.58, 2.13, -1.98], "O212": [1.52, 2.58, -0.1], "N107": [0.33, -2.28, -1.94], "O187": [-1.66, -2.72, -0.15], "O205": [2.42, -0.38, 2.36], "O256": [-3.01, 1.61, -0.12]}}}, "other_minima_without_the_electronic_search": {"r²SCAN": [{"eV_higher": 0.03, "bonded_to": "four Hf and one Ta"}]}, "electrons": {"HSE06": {"oxide_edges_nearest_the_defect_in_the_clean_stack_eV": {"valence": -4.27}, "those_edges_as_the_layer_of_defects_shifts_them_eV": {"valence": -4.15, "conduction": 1.41}, "peaks_that_it_adds_in_that_gap": [{"eV": -3.96, "state": "filled", "states_on_the_near_atoms": 1.7, "mostly_on": ["N302", "O132"]}], "bader_electrons_gained_by_the_electrode": -1.06, "bader_charges": {"N302": -1.77, "Ta110": 1.81, "Hf269": 2.57, "Hf265": 2.71, "Hf165": 2.69, "Hf232": 2.66}, "their_changes_from_the_clean_stack": {"Ta110": 0.64, "Hf269": 0.29, "Hf265": 0.14, "Hf165": 0.08, "Hf232": 0.05}, "spin_on_the_near_atoms_muB": 0.0, "shift_of_the_oxide's_bands_eV_by_distance_from_that_interface": {"4 Å": 0.12, "7 Å": 0.12, "10 Å": 0.11, "12 Å": 0.07, "15 Å": 0.04}}, "LAK": {"oxide_edges_nearest_the_defect_in_the_clean_stack_eV": {"valence": -3.65}, "those_edges_as_the_layer_of_defects_shifts_them_eV": {"valence": -3.56, "conduction": 1.02}, "peaks_that_it_adds_in_that_gap": "none found", "bader_electrons_gained_by_the_electrode": -1.07, "bader_charges": {"N302": -1.8, "Ta110": 1.9, "Hf269": 2.58, "Hf265": 2.72, "Hf165": 2.7, "Hf232": 2.67}, "their_changes_from_the_clean_stack": {"Ta110": 0.68, "Hf269": 0.31, "Hf265": 0.14, "Hf165": 0.08, "Hf232": 0.05}, "spin_on_the_near_atoms_muB": 0.0, "shift_of_the_oxide's_bands_eV_by_distance_from_that_interface": {"4 Å": 0.08, "7 Å": 0.08, "10 Å": 0.08, "12 Å": 0.06, "15 Å": 0.03}}, "r²SCAN": {"oxide_edges_nearest_the_defect_in_the_clean_stack_eV": {"valence": -3.52}, "those_edges_as_the_layer_of_defects_shifts_them_eV": {"valence": -3.43, "conduction": 1.01}, "peaks_that_it_adds_in_that_gap": "none found", "bader_electrons_gained_by_the_electrode": -1.0, "bader_charges": {"N302": -1.75, "Ta110": 1.78, "Hf269": 2.53, "Hf265": 2.67, "Hf165": 2.64, "Hf232": 2.62}, "their_changes_from_the_clean_stack": {"Ta110": 0.62, "Hf269": 0.3, "Hf265": 0.15, "Hf165": 0.08, "Hf232": 0.05}, "spin_on_the_near_atoms_muB": 0.0, "shift_of_the_oxide's_bands_eV_by_distance_from_that_interface": {"4 Å": 0.08, "7 Å": 0.09, "10 Å": 0.08, "12 Å": 0.06, "15 Å": 0.03}}, "PBEsol": {"oxide_edges_nearest_the_defect_in_the_clean_stack_eV": {"valence": -3.16}, "those_edges_as_the_layer_of_defects_shifts_them_eV": {"valence": -3.09, "conduction": 0.8}, "peaks_that_it_adds_in_that_gap": "none found", "bader_electrons_gained_by_the_electrode": -0.91, "bader_charges": {"N302": -1.65, "Ta110": 1.67, "Hf269": 2.41, "Hf265": 2.55, "Hf165": 2.52, "Hf232": 2.5}, "their_changes_from_the_clean_stack": {"Ta110": 0.55, "Hf269": 0.27, "Hf265": 0.15, "Hf165": 0.08, "Hf232": 0.06}, "spin_on_the_near_atoms_muB": 0.0, "shift_of_the_oxide's_bands_eV_by_distance_from_that_interface": {"4 Å": 0.06, "7 Å": 0.07, "10 Å": 0.07, "12 Å": 0.05, "15 Å": 0.03}}}, "run_times": ["survey of an interstitial's places with the learned potential PET-MAD (302 atoms): 224 s on 16 vCPUs (AMD EPYC).", "search of the defect's forms with the learned potential PET-MAD (302 atoms): 422 s on 16 vCPUs (AMD EPYC).", "relaxation with r²SCAN, 4 runs (301 to 302 atoms): 140 to 1,190 s each on 32 vCPUs (AMD EPYC, AMD EPYC 9755).", "single point with r²SCAN, 4 runs (301 to 302 atoms): 437 to 5,406 s each on 32 vCPUs (AMD EPYC, AMD EPYC 9755).", "relaxations with a learned potential, and not DFT (302 atoms): 17 s on one shared H100.", "single point with HSE06 (301 atoms): 314 s on one H200.", "single point with HSE06 (302 atoms): 404 s on one H100.", "single point with LAK, 2 runs (301 to 302 atoms): 1,322 to 7,013 s each on 32 vCPUs (AMD EPYC, AMD EPYC 9755).", "single point with PBEsol, 2 runs (301 to 302 atoms): 747 to 3,995 s each on 32 vCPUs (AMD EPYC, AMD EPYC 9755)."]}